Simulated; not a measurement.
{"material": "amorphous La₂O₃", "defect": "interstitial Cl", "method": "These results are calculated by density functional theory, in the hybrid HSE06 unless a key names another functional. The film is modelled by 6 periodic cells, with no surface, which were chosen from 9 for a low energy and a wide gap. First the learned potential PET-MAD-S 1.6 quenched them from the melt at about 400 K/ps, with springs to keep hot anions from pairing. r²SCAN then aged each by keeping whichever of over 100 local disturbances lowered it, and r²SCAN+rVV10 relaxed it to zero stress. Plain r²SCAN then relaxed its atoms once more. Each site is a random hollow of a cell. The film only relaxes about the defect, and isn't melted or annealed with it, so an impurity that was there during growth may be bonded otherwise. The search can move the defect by a bond or more, and to another place at each charge. Our plane-wave PAW DFT code relaxed each charge at fixed volume and spin, first in r²SCAN (500 eV) from distorted starts and from the neighbouring charges' structures, and then in HSE06 (450 eV) from the best of those, at Γ. Spin–orbit coupling and zero-point motion are left out. Charged cells have Kumagai and Oba's correction, and vertical levels that of Gake et al., both in our own code, with the film's dielectric constants from perturbation theory in r²SCAN, at Γ in one to three of its cells.", "known_error": "In our tests, mostly on vacancies, H and main-group guests in oxides and nitrides, a site's thermodynamic level in HSE06 moved by 0.05 eV in VASP at the same structures (root mean square), by 0.2 in a cell four times as large, and by 0.2 with 60% more starts, which moved a mean of six sites by 0.1. Most hardly moved, and a few by 1 eV or more. Those starts moved HSE06's vertical levels by 0.4 eV, and formation energies in both HSE06 and r²SCAN by 0.2, apart from two sites in Si₃N₄. Where we compared them, HSE06's gaps of such cells lay from about 1.5 eV under measured ones (SiO₂ and AlN) to about 1 over (Nb₂O₅), so whether a level near an edge is in a real film's gap isn't settled.", "check_against_measurements": "In HSE06, eleven vertical levels in amorphous oxides were 0.9 eV from measured absorption, photoemission and detrapping energies (root mean square), which misses our bar of 0.6, though an absorption also has the attraction that these leave out. The error in a change was 1.2 eV, against 2.1 for predicting none. HSE06's thermodynamic levels in two silicate glasses failed against redox potentials in melts: under 80% of pairs were in order, and changes were worse than predicting none. A melt compensates each charge and these cells don't, and the errors follow the defect's charge, by about 1 eV for each unit.", "definitions": "A level is the Fermi level at which two relaxed charges are equal in energy, whatever barrier lies between them. A vertical level keeps the atoms of its first charge, and has no attraction between electron and hole. Each method's edges are its own highest filled and lowest empty levels of the same cell with nothing added. They can be tail states, and they and the film's own traps can lie on the miscoordinated atoms that a fast quench leaves. U is the level at which a charge gains an electron less that at which it loses one. It is given only at sites where every carrier is on or beside the defect, so its mean needn't be the difference of the mean levels. A carrier counts as spread if under about half of it lies in a sphere of 15 atoms' volume. So small a cell can't hold a shallow, hydrogen-like state. A state with no unpaired electron is spin-restricted. Each method has its own state of each charge, which is the lowest that it found, except that one with a spread carrier has to be 0.7 eV lower to count, and one with a carrier trapped elsewhere 0.5 eV. Charges that weren't tried can be lower, as the film itself can trap further carriers. A bond is any contact within 0.45 Å of the covalent radii's sum that no third atom bridges at over 80°. Formation energies have the Fermi level at the method's own valence edge, and exchange atoms with Cl₂ molecules. They leave out what the glass itself gained, where undoing the defect shows a gain. An atom's spin or share is that in its Voronoi cell.", "charges_tried": ["+1", "0", "−1"], "site": "3 of 6", "caution": "Some of these results are doubtful; see the notes after them.", "place_angstrom": [6.24, 6.88, 1.24], "the_host_cells_atoms_by_number_of_bonds_in_r2scan": {"La": {"5": 4, "6": 26, "7": 11, "8": 1}, "O": {"3": 3, "4": 49, "5": 10, "6": 1}}, "structure_before_relaxing_made_from_the_r2scan_host": {"lattice_angstrom": [[12.016, 0.162, -0.108], [0.164, 12.496, -0.089], [-0.107, -0.09, 12.37]], "positions_angstrom": {"La1": [8.09, 1.04, 2.44], "La2": [10.42, 8.41, 5.29], "La3": [-0.1, 2.39, 2.33], "La4": [3.98, 11.62, 10.92], "La5": [6.99, 3.82, 8.95], "La6": [6.84, 1.63, 11.67], "La7": [10.46, 0.33, 5.22], "La8": [6.87, 6.96, 11.58], "La9": [8.24, 8.17, 2.29], "La10": [6.95, 2.65, 5.37], "La11": [9.88, 7.03, 9.17], "La12": [1.73, 8.96, 7.64], "La13": [0.61, 5.46, 6.5], "La14": [4.09, 5.59, 7.23], "La15": [5.44, 10.59, 2.0], "La16": [4.31, 4.54, 11.42], "La17": [10.5, 10.83, 1.85], "La18": [5.06, 8.24, 4.88], "La19": [2.74, 5.06, 3.24], "La20": [1.53, 2.1, 5.25], "La21": [10.28, 0.56, 11.14], "La22": [1.36, 2.12, 11.33], "La23": [0.82, 9.83, 11.17], "La24": [10.09, 4.97, 3.71], "La25": [1.81, 8.53, 3.94], "La26": [10.39, 3.1, 8.25], "La27": [7.29, 0.26, 8.06], "La28": [10.23, 10.38, 8.37], "La29": [7.69, 10.49, 11.68], "La30": [0.91, -0.04, 8.38], "La31": [6.61, 9.13, 8.41], "La32": [4.17, 1.62, 1.96], "La33": [3.94, 2.12, 8.11], "La34": [3.46, 7.8, 0.71], "La35": [1.84, 11.6, 1.88], "La36": [6.62, 4.45, 1.97], "La37": [7.77, 6.21, 6.21], "La38": [7.89, 10.69, 4.97], "La39": [4.38, 11.75, 5.57], "La40": [9.56, 4.2, 12.11], "La41": [11.58, 7.22, 1.03], "La42": [1.01, 6.06, 10.17], "O43": [9.82, 9.05, 0.65], "O44": [1.26, 7.61, 11.94], "O45": [11.86, 8.51, 9.18], "O46": [8.92, 2.59, 10.29], "O47": [5.72, 7.41, 7.06], "O48": [6.34, 10.86, 6.94], "O49": [0.58, 9.56, 2.28], "O50": [10.22, 6.06, 5.81], "O51": [6.15, 2.35, 3.12], "O52": [3.91, 8.79, 2.81], "O53": [0.32, 0.38, 3.64], "O54": [2.62, 3.73, 6.58], "O55": [11.26, 2.4, 12.38], "O56": [11.62, 11.53, 9.78], "O57": [3.37, 6.47, 4.98], "O58": [8.02, 0.51, 4.67], "O59": [4.53, 4.22, 9.1], "O60": [2.13, 6.62, 8.14], "O61": [2.72, 0.95, 9.76], "O62": [5.93, 1.59, 9.54], "O63": [8.09, 8.43, 10.17], "O64": [5.25, 2.86, 0.33], "O65": [6.81, 4.64, 11.18], "O66": [5.87, 10.48, 10.16], "O67": [5.72, 10.38, 4.26], "O68": [11.59, 5.16, 8.44], "O69": [8.32, 2.35, 7.31], "O70": [7.88, 10.73, 2.4], "O71": [11.08, 4.86, 1.6], "O72": [0.34, 4.13, 4.52], "O73": [11.8, 1.82, 9.55], "O74": [8.12, 6.11, 1.14], "O75": [1.67, 6.81, 2.33], "O76": [3.26, 9.58, 5.79], "O77": [7.74, 4.77, 4.2], "O78": [6.17, 4.46, 6.73], "O79": [0.59, 7.74, 5.82], "O80": [8.89, 12.37, 12.69], "O81": [10.71, 6.13, 11.22], "O82": [5.46, 1.21, 6.56], "O83": [3.86, 12.18, 3.16], "O84": [8.54, 5.4, 8.36], "O85": [1.99, 4.29, 11.29], "O86": [2.57, 0.61, 6.73], "O87": [9.27, 11.73, 6.82], "O88": [14.35, 10.63, 9.37], "O89": [2.57, 0.74, 0.43], "O90": [5.75, -0.14, 0.42], "O91": [3.02, 10.16, 12.54], "O92": [4.43, 5.47, 1.65], "O93": [7.6, 8.12, 4.58], "O94": [12.02, 11.83, 0.25], "O95": [8.65, 11.66, 9.81], "O96": [4.6, 6.82, 11.29], "O97": [10.21, 10.54, 4.2], "O98": [9.96, 2.22, 3.42], "O99": [6.44, 8.77, 0.72], "O100": [10.35, 7.37, 3.17], "O101": [0.09, 10.6, 7.09], "O102": [2.34, 2.74, 2.95], "O103": [8.15, 2.97, 0.99], "O104": [11.69, 1.76, 6.62], "O105": [8.92, 8.48, 7.31], "Cl106": [6.24, 6.88, 1.24]}}, "gap_in_hse06_ev": 4.67, "gap_in_r2scan_ev": 3.67, "levels": [{"charges": "+1/0", "above_valence_edge_in_hse06_ev": 1.5, "below_conduction_edge_in_hse06_ev": 3.17, "above_valence_edge_in_r2scan_ev": 0.83, "notes_on_hse06": ["Here the spin changes on the atoms beside the Cl, and hardly on the Cl itself."]}, {"charges": "0/−1", "above_valence_edge_in_hse06_ev": 0.71, "below_conduction_edge_in_hse06_ev": 3.95, "above_valence_edge_in_r2scan_ev": 0.25, "notes_on_hse06": ["Here the spin changes on the atoms beside the Cl, and hardly on the Cl itself."]}, {"charges": "+1/−1", "above_valence_edge_in_hse06_ev": 1.11, "below_conduction_edge_in_hse06_ev": 3.56, "above_valence_edge_in_r2scan_ev": 0.54}], "vertical_levels": [{"from_charge": "0", "to_charge": "−1", "above_valence_edge_in_hse06_ev": 2.51, "below_conduction_edge_in_hse06_ev": 2.15}], "u_by_charge_in_hse06_ev": {"0": -0.79}, "states_in_hse06": [{"charge": "+1", "unpaired_electrons": 0, "carriers": "on or beside the defect", "lowest_of_the_charges_tried_at_fermi_levels": "below 1.11 eV", "correction_included_in_hse06_ev": 0.19, "bonds_of_the_added_Cl": "La at 2.85, La at 2.88, La at 3.07, La at 3.20, La at 3.35 Å", "new_bonds_between_anions": ["O64–O92 at 1.46 Å"], "other_minima": [{"uncorrected_energy_over_this_in_hse06_ev": -0.45, "unpaired_electrons": 0, "carriers": "some trapped elsewhere in the film"}, {"uncorrected_energy_over_this_in_hse06_ev": 0.57, "unpaired_electrons": 2, "carriers": "some trapped elsewhere in the film"}, {"uncorrected_energy_over_this_in_hse06_ev": 0.83, "unpaired_electrons": 2, "carriers": "some trapped elsewhere in the film"}], "unpaired_electrons_tried_in_either_method": [0, 2], "starts": {"HSE06": 4, "r²SCAN": 25}, "largest_force_ev_per_angstrom": 0.013, "relaxed_positions_of_atoms_that_moved_over_0.15_angstrom": {"La1": [8.35, 1.09, 2.46], "La2": [10.28, 8.33, 5.29], "La3": [0.13, 2.26, 2.26], "La4": [4.08, 11.55, 10.74], "La7": [10.66, 0.05, 5.36], "La13": [0.59, 5.59, 6.59], "La15": [5.52, 10.73, 1.98], "La16": [4.26, 4.61, 11.23], "La19": [2.54, 5.07, 3.41], "La20": [1.49, 2.19, 5.41], "La24": [10.25, 4.9, 3.69], "La32": [4.11, 1.67, 2.15], "La34": [3.29, 8.08, 0.72], "La36": [6.85, 4.34, 2.1], "O51": [6.34, 2.2, 3.1], "O52": [3.58, 9.25, 2.73], "O53": [0.29, 0.22, 3.58], "O57": [3.16, 6.54, 5.04], "O58": [8.31, 0.57, 4.69], "O63": [8.0, 8.29, 10.2], "O64": [5.11, 3.03, 0.44], "O70": [7.9, 10.92, 2.44], "O71": [11.28, 4.88, 1.58], "O72": [0.53, 4.35, 4.56], "O77": [7.89, 4.63, 4.23], "O79": [0.49, 7.84, 5.9], "O80": [8.68, 12.47, 12.52], "O89": [2.12, 1.14, 0.93], "O90": [5.49, -0.02, 0.33], "O91": [2.91, 10.3, 12.37], "O92": [4.52, 4.04, 1.31], "O95": [8.72, 11.55, 9.74], "O96": [4.52, 6.8, 11.58], "O98": [10.15, 2.42, 3.23], "O99": [6.52, 8.96, 0.68], "O101": [0.07, 10.82, 7.01], "O102": [2.46, 2.77, 3.33], "Cl106": [5.23, 6.62, 2.6]}}, {"charge": "0", "unpaired_electrons": 1, "carriers": "on or beside the defect", "bonds_of_the_added_Cl": "La at 2.83, La at 2.88, La at 3.11, La at 3.15, La at 3.31 Å", "atoms_with_most_spin": [{"atom": "O92", "spin": 0.63, "from_the_added_atom_angstrom": 2.9, "bonds": "La at 2.48, La at 2.56, La at 2.57, La at 2.63 Å"}, {"atom": "O64", "spin": 0.34, "from_the_added_atom_angstrom": 4.6, "bonds": "La at 2.31, La at 2.36, La at 2.37, La at 2.77 Å"}], "unpaired_electrons_tried_in_either_method": [1], "starts": {"HSE06": 3, "r²SCAN": 21}, "largest_force_ev_per_angstrom": 0.012, "relaxed_positions_of_atoms_that_moved_over_0.15_angstrom": {"La1": [8.36, 1.12, 2.47], "La2": [10.28, 8.35, 5.29], "La3": [0.14, 2.29, 2.28], "La4": [4.11, 11.51, 10.71], "La7": [10.66, 0.05, 5.36], "La13": [0.59, 5.59, 6.58], "La18": [4.98, 8.35, 4.99], "La19": [2.63, 5.09, 3.41], "La20": [1.47, 2.21, 5.43], "La31": [6.74, 9.07, 8.29], "La32": [4.1, 1.8, 2.14], "La34": [3.31, 8.06, 0.74], "La36": [6.76, 4.33, 2.02], "O51": [6.34, 2.22, 3.11], "O52": [3.55, 9.29, 2.73], "O57": [3.21, 6.56, 5.07], "O58": [8.3, 0.58, 4.7], "O66": [5.91, 10.39, 9.98], "O71": [11.26, 4.88, 1.59], "O72": [0.51, 4.35, 4.57], "O77": [7.86, 4.64, 4.22], "O79": [0.49, 7.84, 5.9], "O89": [2.13, 1.16, 0.95], "O90": [5.75, -0.3, 0.14], "O91": [2.94, 10.3, 12.37], "O92": [4.31, 4.31, 1.64], "O93": [7.75, 8.19, 4.67], "O96": [4.53, 6.73, 11.66], "O98": [10.16, 2.41, 3.27], "O99": [6.52, 8.95, 0.65], "O101": [0.05, 10.81, 7.03], "O102": [2.42, 2.78, 3.36], "Cl106": [5.38, 6.78, 2.67]}}, {"charge": "−1", "unpaired_electrons": 0, "lowest_of_the_charges_tried_at_fermi_levels": "above 1.11 eV", "correction_included_in_hse06_ev": -0.07, "bonds_of_the_added_Cl": "La at 2.82, La at 2.89, La at 3.05, La at 3.13, La at 3.28 Å", "other_minima": [{"uncorrected_energy_over_this_in_hse06_ev": 0.44, "unpaired_electrons": 0}], "unpaired_electrons_tried_in_either_method": [0], "starts": {"HSE06": 3, "r²SCAN": 14}, "largest_force_ev_per_angstrom": 0.029, "relaxed_positions_of_atoms_that_moved_over_0.15_angstrom": {"La1": [8.35, 1.16, 2.42], "La3": [0.14, 2.35, 2.25], "La4": [4.12, 11.55, 10.69], "La7": [10.65, 0.07, 5.33], "La13": [0.58, 5.6, 6.57], "La16": [4.27, 4.41, 11.52], "La18": [4.99, 8.4, 5.05], "La20": [1.46, 2.24, 5.39], "La31": [6.76, 9.1, 8.3], "La32": [4.09, 1.91, 2.02], "La34": [3.3, 8.08, 0.72], "La36": [6.75, 4.42, 2.11], "La38": [7.87, 10.8, 4.85], "La39": [4.34, 11.85, 5.46], "O51": [6.32, 2.26, 3.07], "O52": [3.51, 9.36, 2.7], "O57": [3.3, 6.61, 5.09], "O58": [8.28, 0.6, 4.66], "O63": [8.0, 8.28, 10.2], "O64": [4.79, 2.3, -0.19], "O65": [6.66, 4.59, 11.23], "O66": [5.89, 10.41, 9.94], "O71": [11.23, 4.9, 1.59], "O72": [0.42, 4.31, 4.63], "O75": [1.82, 6.85, 2.28], "O83": [3.96, 12.34, 3.08], "O87": [9.22, 11.6, 6.77], "O89": [2.02, 1.2, 0.98], "O90": [5.86, -0.43, 0.11], "O91": [2.95, 10.35, 12.36], "O92": [4.38, 4.34, 1.79], "O93": [7.79, 8.23, 4.69], "O96": [4.51, 6.72, 11.69], "O98": [10.1, 2.46, 3.2], "O99": [6.53, 8.94, 0.6], "O101": [0.05, 10.8, 7.01], "O102": [2.39, 2.84, 3.32], "O105": [8.99, 8.45, 7.43], "Cl106": [5.45, 6.94, 2.68]}}], "notes_on_the_results": {"caution": ["This cell began to crystallise in the search, at one charge or more, by the strength of its Bragg reflections. So its levels and bonds needn't be an amorphous film's, and its searched states are given no formation energy."]}}